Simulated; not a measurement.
{"formula": "YTaC2", "space_group": "Pnma", "property": "Bader charges", "method": {"name": "r²SCAN, with Bader's analysis of the density", "program": "our DFT code", "known_error": "In our tests on over 100 crystals, our DFT code's and VASP's mean charges of an element differed by 0.01 e in the median, and by about 0.3 e at most, in perchlorates, where our DFT code's match a calculation with all the electrons."}, "notes": ["Sites are numbered by element in the order of the structure's list, and are given only where an element's atoms differ by 0.05 e or more.", "A Bader charge is not an oxidation state: in a salt it's usually smaller, and in an alloy it also counts how the atoms share the space.", "Our own script averages the atoms' charges, and gives any maximum of the density on a bond between two like atoms of a non-metal or metalloid to those atoms.", "Electrons between the atoms, as in an electride, count as an atom's unless the density has a maximum there.", "The values leave out spin–orbit coupling."], "values": {"mean_charges_e": {"Y": 1.86, "Ta": 1.95, "C": -1.9}, "charges_of_unlike_sites_e": {"C1": -1.85, "C2": -1.95}, "mean_basin_volumes_Å3": {"Y": 13.3, "Ta": 12.2, "C": 15.0}}, "structure": {"cell": {"a": 5.752, "b": 3.5, "c": 11.032}, "sites": [["Y", "4c", 0.0854, 0.25, 0.14], ["Ta", "4c", 0.4045, 0.25, 0.8924], ["C", "4c", 0.1488, 0.25, 0.7523], ["C", "4c", 0.2193, 0.25, 0.4816]], "relaxed_in": "r²SCAN", "starting_structure": "a calculated one from the Alexandria database"}, "ground_state": {"method": "r²SCAN", "program": "our DFT code", "energy_above_hull_meV_per_atom": 33, "magnetic_order": "none"}, "notes_on_the_results": {"notes": ["The remaining notes are on the crystal's structure and ground state.", "The crystal lies 33 meV per atom above another structure of this formula, one from Alexandria in space group R-3m."]}, "run_times": {"this_property": ["Our DFT code, r²SCAN single point with Bader charges (16 atoms, 420 k-points): 11 s on 16 vCPUs (AMD EPYC)."]}}